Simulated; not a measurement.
{"series": "on bare Rh(111): SiL₄ dissociates at its bond to L", "what_changes": "the ligand L", "about": "These values are gathered from the members' own records, and the series may have further members that aren't given here. A pair of members is compared in the methods that have both. The methods disagree on it if two put it in opposite orders, each by more than any stated margin, and it's otherwise too close to tell if one is within that margin. Signs are counted likewise. A percentage is null where the mean size is within the margin. Agreement between methods doesn't show that they're right.", "quantities": [{"quantity": "the largest rise on the whole way from the reactants to the products, any desorption included, in eV", "methods_and_checks": ["Plane-wave PAW DFT on slabs in the DFT code, with no zero-point terms. A learned potential proposed the structures, r²SCAN+rVV10 converged them, and any other method is a single point on those. This sort of step missed our check against measurements. Against 10 barriers from the gas to the dissociation of H₂, CH₄ and NH₃ on elemental metals, derived from experiments, r²SCAN+rVV10 was off by 0.34 eV on average (55% of their mean size), and too low in 9. Of 24 differences over 0.3 eV between those cases, r²SCAN+rVV10 had the right sign in 24, and was off by 0.26 eV (35%) on average. Most of the references are for a rigid face, where ours relaxes. That of H₂ on Ru is on the way in from the gas, where ours is a later saddle. No precursor was checked. RPBE has no dispersion term, so can put a state that dispersion binds, as it does a large adsorbed molecule, far too high. The methods' agreement is therefore also counted without it."], "members": [{"member": "Cl", "note": "Its own record lists a doubt.", "r²SCAN+rVV10": 0.29, "rev-vdW-DF2": 0.3, "RPBE": 1.27}, {"member": "H", "note": "No saddle was found. Its own record lists a doubt.", "r²SCAN+rVV10": 0.0}]}]}